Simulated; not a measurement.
{"formula": "Na2Pa2PuSe6", "space_group": "C2/m", "property": "magnetic ground state among collinear orders", "method": {"name": "r²SCAN+rVV10", "program": "dft", "known_error": "On compounds of Ce, Yb and the actinides in our tests, it told rightly whether a magnet has a net moment or is an antiferromagnet in 29 of 41, and gave moments to 30 of 43 that have no magnetic order."}, "notes": ["The moments are spins alone, and a site's is that within a sphere whose radius is about 0.4 of its atom's shortest bond.", "A label such as Se1 counts that element's sites, in the structure's order.", "The values with spin–orbit coupling rest on a further run, with no atom moved and the spins started along c. All the others leave it out. A small change in an actinide's spin doesn't show that the coupling matters little.", "The polarisation is averaged over about 0.1 eV.", "Few compounds of Pa have been made, so a missing competing phase is likelier than usual.", "A partly filled 5f shell has several states in r²SCAN, and a calculation can end in one that is up to 0.1 eV per atom above the lowest, with another gap and another ranking of the magnetic orders.", "The moments on protactinium and plutonium are the spins alone, without the orbital moment, which opposes the spin and is usually as large or larger. The real moments on protactinium and plutonium, and their order, may be quite different, or they may vanish. With five 5f electrons plutonium's real moment is about 1 μB at most, and with six it is zero, so a larger spin here doesn't mean a larger real moment.", "r²SCAN+rVV10 can give a metal moments that are too large, or that the real one lacks, and can choose the wrong order."], "caution": "Some of these results are doubtful; see the notes after them.", "values": {"magnetic_order": "ferromagnetic", "kind_of_order_is_decided_in_this_method": false, "net_moment_μB_per_formula_unit": 8.0, "magnetisation_T": 0.3, "site_moments_μB": {"Pa": 1.11, "Pu": 5.12, "Se1": -0.05, "Se2": -0.04}, "spin_polarisation_at_fermi_level_percent": 100, "whole_band_gap_of_the_insulating_spin_eV": 2.89, "with_spin_orbit": {"sizes_of_spin_moments_μB": {"Pa": 1.03, "Pu": 4.89}, "net_spin_moment_μB_per_formula_unit": 7.69}, "without_it_on_the_same_k_points": {"sizes_of_spin_moments_μB": {"Pa": 1.11, "Pu": 5.12}, "net_spin_moment_μB_per_formula_unit": 8.0}, "list_of_orders": [{"order": "spins opposed in none of the Pa–Pa pairs at 4.17 Å, none of the Pa–Pu pairs at 4.19 Å, none of the Pa–Pa pairs at 4.23 Å and all at 7.22 Å", "energy_meV_per_magnetic_atom": -36}, {"order": "spins opposed in none of the Pa–Pa pairs at 4.17 Å, none of the Pa–Pu pairs at 4.19 Å, all of the Pa–Pa pairs at 4.23 Å and all at 7.22 Å", "energy_meV_per_magnetic_atom": -18.3}, {"order": "parallel spins", "energy_meV_per_magnetic_atom": 0}, {"order": "spins opposed in all of the Pa–Pa pairs at 4.17 Å, half of the Pa–Pu pairs at 4.19 Å, half of the Pa–Pa pairs at 4.23 Å and none at 7.22 Å", "energy_meV_per_magnetic_atom": 25}, {"order": "Pa opposed to Pu (spins opposed in none of the Pa–Pa pairs at 4.17 Å, all of the Pa–Pu pairs at 4.19 Å, none of the Pa–Pa pairs at 4.23 Å and none at 7.22 Å)", "energy_meV_per_magnetic_atom": 52}]}, "structure": {"cell": {"a": 7.275, "b": 12.666, "c": 7.223, "beta": 109.38}, "sites": [["Na", "4g", 0, 0.1652, 0], ["Pa", "4h", 0, 0.3356, 0.5], ["Pu", "2c", 0, 0, 0.5], ["Se", "4i", 0.261, 0, 0.2618], ["Se", "8j", 0.2458, 0.1722, 0.7335]], "relaxed_in": "r²SCAN+rVV10", "starting_structure": "a calculated one from the Alexandria database"}, "ground_state": {"method": "r²SCAN+rVV10", "program": "dft", "energy_above_hull_meV_per_atom": 58}, "notes_on_the_results": {"notes": ["By their coarse meshes of k-points, the list's energies can be several meV off.", "The magnetic order is undecided, since the lowest states are too close to rank with confidence. One of them has opposed spins and no net moment, and the values are for another.", "This is the lowest state found from 12 collinear starts. The list's distances and energies, per Pa or Pu atom, are from rougher runs with fewer k-points, on the structure relaxed from parallel spins. With the two compared states relaxed and with the full k-points, the best other state lies 1.0 meV per Pa or Pu atom higher. The list leaves out further states, from +10.4 up.", "The rougher runs and the final ones disagree by far more than their k-points explain, so they probably reached different fillings of the orbitals. So the differences from parallel spins in the list aren't couplings of the spins, and the order is in doubt.", "It is a half-metal, with its gap in the minority spin. r²SCAN puts the filled 5f levels of protactinium and plutonium too high and the empty ones too low, which can close a gap, and then makes its magnetic order and spin polarisation unreliable.", "Spin–orbit coupling takes the ground state's density of states at the Fermi level from 0.37 to 0.53 per eV per atom. So large a change may come from a sharp peak, and is then unreliable."]}}